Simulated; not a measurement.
{"formula": "SrGaAlSe4", "space_group": "P4/nbm", "property": "band gap", "method": {"name": "HSE06, without phonons or spin–orbit coupling, but for the values that name the coupling", "program": "dft", "known_error": "In our tests on 150 semiconductors to which it gave 1 to 4 eV, HSE06 missed the measured gap by 0.3 eV on average, and was up to about 1 eV too narrow in ionic ones."}, "notes": ["HSE06's band edges were sought on its k-mesh, at points where the ground state's bands lie at or near their edges, and where its own levels pointed to a narrower gap. So a place that symmetry doesn't fix is usually taken from those bands, and is only rough.", "Coordinates of k are in the reciprocal axes of the conventional cell."], "structure": {"origin_choice": 2, "cell": {"a": 7.733, "c": 6.201}, "sites": [["Sr", "2a", 0.25, 0.25, 0], ["Ga", "2d", 0.75, 0.25, 0.5], ["Al", "2c", 0.75, 0.25, 0], ["Se", "8m", 0.0814, 0.9186, 0.2468]], "relaxed_in": "r²SCAN+rVV10", "starting_structure": "a calculated one, made by putting other elements into a structure from the Materials Project or the Crystallography Open Database and relaxing it with the learned potential PET-OMat"}, "values": {"band_gap_eV": 2.76, "gap_type": "indirect", "valence_top_at": "near k = (0.26, 0.26, 0)", "conduction_bottom_at": "Z", "least_direct_gap_eV": 3.08, "least_direct_gap_at": "Γ", "band_gap_with_spin_orbit_eV": 2.72}, "ground_state": {"method": "r²SCAN+rVV10", "program": "dft", "energy_above_hull_meV_per_atom": 8, "band_gap_eV": 2.26, "magnetic_order": "none"}, "notes_on_the_results": {"notes": ["The gap with spin–orbit coupling is HSE06's, less the 0.04 eV that the coupling takes from the gap in r²SCAN on this structure."]}, "run_times": {"this_property": ["HSE06 single point with band energies (14 atoms, 36 k-points, bands at 5 k-points): 35 s on 16 vCPUs (AMD EPYC).", "r²SCAN single point, 2 runs (14 atoms): 10 s (36 k-points) and 15 s (96 k-points) on 4 vCPUs (AMD EPYC).", "r²SCAN single point with band energies, 3 runs (14 atoms, 36 k-points): from 11 s (bands at 13 k-points) to 20 s (bands at 37 k-points) on 4 vCPUs (AMD EPYC), summing to 44 s.", "r²SCAN+SOC single point with band energies (14 atoms, 36 k-points, with a search for the band edges over many further k-points): 18 s on 16 vCPUs (AMD EPYC).", "Together these used 19 vCPU-minutes.", "Of these, the runs added for a study of the band edges with spin–orbit coupling (methods run: r²SCAN, r²SCAN+SOC) used 9.4 vCPU-minutes.", "A calculation may also rest on runs that weren't added for it."]}}